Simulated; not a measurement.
{"formula": "Cu3TiF8", "space_group": "P1", "property": "magnetic ground state among collinear orders", "method": {"name": "r²SCAN+U (U = 3 eV on Cu and 1.4 eV on Ti)", "program": "dft", "known_error": "It can choose the wrong order, or give one to a crystal that really has none, and on three antiferromagnets of divalent Cu in our tests, r²SCAN with a U made the strongest coupling 1.3 to 1.9 times the measured one. Its competing phases and elements may have used any of our builds. Put on one zero, their energies agreed within 0.13 meV per atom in nine of ten, but about one magnetic run in fifty ended in another state."}, "notes": ["The moments are spins alone, and a site's is that within a sphere whose radius is about 0.4 of its atom's shortest bond.", "A label such as Cu3 counts that element's sites, in the structure's order.", "In our tests on five chlorides and bromides, the gap in r²SCAN with a U was up to 1.5 eV too narrow. We have tested no fluoride, whose gap may be several eV too narrow.", "With a U, an order of the d orbitals can distort a crystal far more than it really does."], "caution": "Some of these results are doubtful; see the notes after them.", "values": {"magnetic_order": "antiferromagnetic", "kind_of_order_is_decided_in_this_method": false, "net_moment_μB_per_formula_unit": 0.0, "site_moments_μB": {"Cu3": [0.09, -0.09], "Cu1": [0.71, -0.71], "F8": [0.06, -0.06], "F3": [0.05, -0.05]}, "list_of_orders": [{"order": "parallel spins", "energy_meV_per_magnetic_atom": 0}, {"order": "spins opposed in none of the Cu1–Cu1 pairs at 4.73 Å, none at 4.89 Å and all at 6.70 Å", "energy_meV_per_magnetic_atom": 0.5}, {"order": "the ground state's order (spins opposed in all of the Cu1–Cu1 pairs at 4.73 Å, all at 4.89 Å and none at 6.70 Å)", "energy_meV_per_magnetic_atom": 0.5}, {"order": "spins opposed in all of the Cu1–Cu1 pairs at 4.73 Å, all at 4.89 Å and all at 6.70 Å", "energy_meV_per_magnetic_atom": 0.8}]}, "structure": {"cell": {"a": 4.734, "b": 4.891, "c": 6.698, "alpha": 93.48, "beta": 92.81, "gamma": 95.65}, "sites": [["Cu", "1a", 0, 0, 0], ["Cu", "1a", 0.2538, 0.9104, 0.4058], ["Cu", "1a", 0.5556, 0.5203, 0.2684], ["Ti", "1a", 0.4768, 0.4835, 0.7754], ["F", "1a", 0.2117, 0.1643, 0.7847], ["F", "1a", 0.2256, 0.6322, 0.5899], ["F", "1a", 0.2647, 0.1871, 0.2118], ["F", "1a", 0.2845, 0.6512, 0.9796], ["F", "1a", 0.6274, 0.3282, 0.5493], ["F", "1a", 0.7143, 0.3356, 0.96], ["F", "1a", 0.7362, 0.8013, 0.7855], ["F", "1a", 0.8148, 0.8391, 0.2166]], "relaxed_in": "r²SCAN+U (U = 3 eV on Cu and 1.4 eV on Ti)", "starting_structure": "a calculated one from the Alexandria database"}, "ground_state": {"method": "r²SCAN+U", "program": "dft", "energy_above_hull_meV_per_atom": 87}, "notes_on_the_results": {"notes": ["By their coarse meshes of k-points, the list's energies can be several meV off.", "The crystal's relaxation began in space group C222 with 12 atoms in the primitive cell, and didn't keep that symmetry.", "The lowest calculated mixture of competing phases rests on the fitted energy of Cu, with which that metal's compounds are usually off by 0.1 eV for each of its atoms, and seldom by over 0.3. Alloys and other metal-rich compounds of Cu are left out in r²SCAN+U, and one of them might lower the mixture.", "The magnetic order is undecided, since the lowest states are too close to rank with confidence. One of them has a net moment of 1.0 μB per formula unit, and the values are for another. Spins are opposed in all of the Cu1–Cu1 pairs at 4.73 Å and in all at 4.89 Å. The spins form alternating (1 −1 0) layers, 3.6 Å apart.", "This is the lowest state, but for one that is told of below, found from 36 collinear starts. The list's distances and energies, per magnetic atom, are from rougher runs with fewer k-points, on one structure close to the final one. With the two compared states relaxed and with the full k-points, this state lies 656 meV per magnetic atom below parallel spins. In the rougher runs, an opposed order at +0.8 meV per magnetic atom has a gap in r²SCAN+U that is 0.09 eV wider than parallel spins'. The list leaves out further states, from +7.8 up. The atoms that count as magnetic here are 1/3 of the Cu.", "A start with parallel spins that is relaxed from this order's structure ends 0.5 meV per magnetic atom below it, whether or not its spins stayed parallel, which leaves the order in doubt. So the larger difference holds a change of structure, and isn't only a coupling of the spins.", "Parallel spins stay a metal, where this order has a gap. They may have missed a filling of the orbitals that would give them one too, so the difference between the two may not be a coupling of the spins.", "Parallel spins lie far closer to this order in the list, so they have a lower state than the one that was relaxed. The final difference is then too large for a coupling of the spins.", "The electrons with a U may settle in several states, and this is the lowest that a search found in this cell. The orbitals with a U have less symmetry than the starting structure, and the atoms were free to follow."]}}